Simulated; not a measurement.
{"formula": "SnCl2", "space_group": "Pnma", "property": "Bader charges", "method": {"name": "r²SCAN+rVV10, with Bader's analysis of the density", "program": "our DFT code", "known_error": "In our tests on over 100 crystals, our DFT code's and VASP's mean charges of an element differed by 0.01 e in the median, and by about 0.3 e at most, in perchlorates, where our DFT code's match a calculation with all the electrons."}, "notes": ["A Bader charge is not an oxidation state: in a salt it's usually smaller, and in an alloy it also counts how the atoms share the space.", "Our own script averages the atoms' charges, and gives any maximum of the density on a bond between two like atoms of a non-metal or metalloid to those atoms.", "The values leave out spin–orbit coupling.", "The remaining notes are on the crystal's structure and ground state.", "The gap of a halide in r²SCAN+rVV10 is typically 25 to 35% too narrow, by our tests."], "structure": {"cell": {"a": 7.827, "b": 4.316, "c": 9.304}, "sites": [["Sn", "4c", 0.2306, 0.25, 0.0708], ["Cl", "4c", 0.0226, 0.25, 0.8479], ["Cl", "4c", 0.1431, 0.25, 0.4222]], "relaxed_in": "r²SCAN+rVV10", "starting_structure": "a calculated one from the Materials Project"}, "values": {"mean_charges_e": {"Sn": 1.35, "Cl": -0.68}, "mean_basin_volumes_Å3": {"Sn": 22.7, "Cl": 27.9}}, "ground_state": {"method": "r²SCAN+rVV10", "program": "our DFT code", "energy_above_hull_meV_per_atom": 0, "magnetic_order": "none"}, "notes_on_the_results": {"notes": ["The remaining notes are on the crystal's structure and ground state.", "The crystal's relaxation began in space group P2_1/c with 24 atoms in the primitive cell, and ended within 0.03 Å of the higher symmetry of space group Pnma."]}, "run_times": {"this_property": ["Our DFT code, r²SCAN+rVV10 single point with Bader charges (12 atoms, 126 k-points): 24 s on 4 vCPUs (AMD EPYC)."]}}